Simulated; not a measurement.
{"formula": "CaO", "space_group": "Fm-3m", "property": "the electronic and static permittivities, Born charges and optical vibrations at Γ", "method": {"name": "the dielectric response, starting from the crystal as relaxed in B3LYP", "program": "our DFT code", "run_in": "B3LYP", "as_run": ["Our DFT code calculated the response to a field and the vibrations at Γ by perturbation theory in B3LYP, for the relaxed crystal."], "by_quantity": ["birefringence: B3LYP, of the electrons alone, at long wavelengths; in size", "refractive index: B3LYP, of the electrons alone, at long wavelengths"], "in_general": "Perturbation theory gives the electronic permittivity and, except in most magnets, the Born charges. Where it can't take the ground state's functional, another stands in. Harmonic vibrations give the ions' part. Against measurements, r²SCAN's electronic permittivity was typically 5% off (HSE06's 2%), at worst 31% high or 66% low, and the top frequency 3%. Across 120 crystals, r²SCAN's static permittivity was typically 4% off below 20, and 21% above. Our DFT code gives the electrons' response and force constants. A repeat uses VASP. Our own scripts take slopes where runs give only forces or Berry phases, impose symmetry and sum rules, find the modes, and apply Gonze and Lee's formulas."}, "notes": ["Our DFT code calculated the response to a field and the vibrations at Γ by perturbation theory in B3LYP, for the relaxed crystal."], "structure": {"cell": {"a": 4.832}, "sites": [["Ca", "4a", 0, 0, 0], ["O", "4b", 0.5, 0.5, 0.5]], "relaxed_in": "B3LYP", "starting_structure": "a measured one from the Crystallography Open Database"}, "values": {"electronic_permittivity": 3.32, "static_permittivity": 14.6, "refractive_index": 1.821, "birefringence": 0, "lowest_optical_vibration_at_Γ_in_cm⁻¹": 268, "highest_vibration_at_Γ_without_the_longitudinal_shift_in_cm⁻¹": 268, "highest_vibration_at_Γ_with_the_longitudinal_shift_in_cm⁻¹": 563}, "notes_on_the_results": {"notes": ["Electronic permittivity ε∞, with the ions held: 3.32. Well below the gap and above the vibrations, the mean gives a refractive index of 1.821.", "Born charges in e, as means over directions: Ca +2.31, O −2.31.", "Static permittivity, with the ions free and the cell held: 14.6. The ions' part comes from the vibration at 268 cm⁻¹, whose kinetic energy is 71% O and 29% Ca.", "Optical vibrations at Γ, without the longitudinal shift, in cm⁻¹: 268* (×3). Those marked * are infrared-active. With the field that a long polar wave brings, the highest frequency in any direction is 563 cm⁻¹."]}, "run_times": {"this_calculation": ["Our DFT code, B3LYP DFPT Γ-point phonons with their ground state (2 atoms, 7×7×7 k-mesh): 10 s on 16 vCPUs (Intel Xeon).", "Our DFT code, B3LYP single point (2 atoms, 5×5×5 k-mesh): 2 s on 16 vCPUs (Intel Xeon).", "Our DFT code, B3LYP DFPT permittivity and Born charges with their ground state (2 atoms, 5×5×5 k-mesh): 3 s on 16 vCPUs (Intel Xeon).", "Together these used 4.0 vCPU-minutes."]}}